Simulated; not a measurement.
{"formula": "Na3Si17", "space_group": "Fd-3m", "property": "relaxed structure and formation energy", "method": {"name": "r²SCAN", "program": "dft", "known_error": "On alloys and other crystals with few anions or none in our tests, it missed measured formation enthalpies by 0.05 eV per atom and volumes by 1.5% on average. Its competing phases and elements may have used one too. Put on one zero, their energies agreed within 0.13 meV per atom in nine of ten, but about one magnetic run in fifty ended in another state."}, "notes": ["A learned potential took the relaxation's first steps, and DFT finished it. No distortion of lower symmetry was looked for, except any that an order of spins or orbitals brings, so the crystal may be unstable against one.", "The hull is built from a list of measured and predicted phases of these elements, in the same method. Most of those were relaxed by a learned potential and then loosely by DFT, which in a few left the potential's cell as it was.", "The states at the Fermi level are averaged over about 0.1 eV.", "A label such as Na1 counts that element's sites, in the structure's order.", "The formation energy is relative to bcc Na and diamond Si.", "Our list of phases has no other structure of this formula, so none was compared.", "The relaxed crystal is itself among the listed phases, one from the Materials Project."], "structure": {"origin_choice": 2, "cell": {"a": 14.716}, "sites": [["Na", "8a", 0.125, 0.125, 0.125], ["Na", "16d", 0.5, 0.5, 0.5], ["Si", "8b", 0.375, 0.375, 0.375], ["Si", "32e", 0.2821, 0.2821, 0.2821], ["Si", "96g", 0.0674, 0.0674, 0.8712]], "relaxed_in": "r²SCAN", "before_relaxation": {"source": "a measured one from the Crystallography Open Database", "space_group": "Fd-3m", "origin_choice": 2, "cell": {"a": 14.716}, "sites": [["Na", "8a", 0.125, 0.125, 0.125], ["Na", "16d", 0.5, 0.5, 0.5], ["Si", "8b", 0.375, 0.375, 0.375], ["Si", "32e", 0.282, 0.282, 0.282], ["Si", "96g", 0.0674, 0.0674, 0.8712]]}}, "values": {"formation_energy_eV_per_atom": 0.001, "energy_above_hull_meV_per_atom": 21, "cohesive_energy_eV_per_atom": 4.13, "band_gap_eV": 0.0, "states_at_fermi_level_per_eV_per_atom": 0.28, "unenhanced_sommerfeld_coefficient_mJ_per_K2_per_mol_of_atoms": 0.66, "density_g_per_cm3": 2.28, "volume_Å3_per_atom": 19.92, "magnetic_order": "none", "dimensions_of_bonding": 3, "is_polar": false, "nearest_neighbours_Å": {"Si–Si": 2.36, "Na–Si": 3.19}, "neighbours": {"Na1": "28 Si (12 at 3.92 and 16 at 4.00 Å)", "Na2": "20 Si (2 at 3.19, 6 at 3.28 and 12 at 3.37 Å)", "Si1": "4 Si at 2.37 Å and 4 Na at 3.19 Å", "Si2": "4 Si at 2.37 Å and 3 Na at 3.28 Å", "Si3": "4 Si (2 at 2.36, 1 at 2.37 and 1 at 2.40 Å) and 2 Na at 3.37 Å [2 more Na at 3.92 to 4.00 Å]"}, "lowest_mixture_of_other_formulas": [{"formula": "Si", "share_of_atoms": 0.7}, {"formula": "NaSi", "space_group": "C2/c", "share_of_atoms": 0.3, "formation_energy_eV_per_atom": -0.069, "structure_is_from": "the Materials Project"}], "energy_above_that_mixture_meV_per_atom": 21}, "measured": ["Measured at an unlisted temperature: a = 14.716 Å (Stefanoski et al., Crystal Growth & Design, 2013; COD 4507227). The relaxed volume is the same. In the measured cell, the relaxed fractional coordinates put every atom within 0.01 Å of its measured place.", "The measured bulk modulus is 85 GPa, at 294 K, by high-pressure x-ray diffraction, on a powder (Beekman et al., Physical Review B, 2022).", "The measured linear thermal expansion is 7.3 × 10⁻⁶/K, at room temperature, by x-ray diffraction, on a single crystal (Beekman et al., Physical Review B, 2022).", "The measured resistivity is 72 μΩ cm, at 300 K, by a four-probe measurement, on a single crystal (Iwasaki et al., Advanced Materials, 2022)."], "notes_on_the_results": {"notes": ["No moments survive from a start with parallel spins.", "Its Fermi level lies about 0.8 eV above a gap of about 1.0 eV, with 6 electrons between them for every 40 atoms."]}, "run_times": {"relaxation_and_ground_state": ["The learned potential PET-MAD, first guess at the structure, which DFT may not use (40 atoms): 10 s on 4 vCPUs (Intel Xeon).", "r²SCAN single point (40 atoms, 16 k-points, spin-polarised): 22 s on 4 vCPUs (AMD EPYC).", "r²SCAN single point, 2 runs (40 atoms, 4×4×4 k-mesh, light settings): 8 s and 17 s (spin-polarised) on 16 vCPUs (AMD EPYC).", "r²SCAN relaxation, 2 runs (40 atoms): 9 s (4×4×4 k-mesh, 5 steps) and 14 s (5×5×5 k-mesh, 3 steps) on 16 vCPUs (AMD EPYC).", "r²SCAN single point with band energies (40 atoms, 4×4×4 k-mesh, bands at 32 k-points): 17 s on 16 vCPUs (Intel Xeon).", "Together these used 19 vCPU-minutes."]}}